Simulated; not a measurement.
{"formula": "SnO2", "space_group": "P4_2/mnm", "property": "a dopant's or impurity's charge states, levels and formation energy", "of": {"defect": "Sb on Sn's site"}, "series": ["Guests on Sn's site in SnO2 (P4_2/mnm)", "Sb on Sn's site in different crystals"], "results": {"r²SCAN": {"method": {"name": "r²SCAN supercell at one k-point, searched from several starting structures in PBEsol, corrected for its size, and set against HSE06's band edges, with the energies of the states that are stable or nearly so from a larger supercell of 144 atoms", "program": "VASP 6.6.1 for the supercells and the alignment of the band edges, and our DFT code for the host's permittivities, gap in HSE06 and competing phases, with our own scripts for the search, the relaxations and the size correction", "known_error": "As it's run here, 16 levels of single donors were 0.12 eV from measured ones on average, or 39% of their mean depth. It gave no value for 4 more, which may be the harder ones. The tests of the method as it's run here weren't blind: the calculation, and our rules for which values count, were refined after results on those cases had been seen, though nothing was fitted to them. With earlier builds and no larger supercell, a blind test missed our pass mark on 20 donors, whose depths were 0.15 eV from measured ones on average (75% of the mean depth). Formation energies were checked only for 8 interstitial 3d metals in Si, and were 0.43 eV (16%) from measured ones on average, and mostly too low.", "formation_energies": "They are VASP's, all raised by 0.16 eV, which is our DFT code's difference from it on single points at a charge of +1, each with its own elements. That is because VASP's PAW files here are lighter."}, "values": {"host_band_gap_in_HSE06_eV": 2.85, "stable_charges": [1, 0], "further_charges_may_be_stable": true, "transition_levels": [{"charges": "+1/0", "rests_on": "a hydrogen-like model with r²SCAN's band mass", "above_valence_band_eV": 2.83, "below_conduction_band_eV": 0.02, "kind": "shallow donor"}], "formation_energy_with_fermi_level_at_valence_band_top_eV": {"+1": -2.78, "0": 0.04}, "formation_energy_with_fermi_level_in_mid_gap_eV": -1.36, "growth_for_these_energies": {"favours_the_defect": "most", "chemical_potentials_from_elements_at_0_K_eV": {"Sb": -0.57, "Sn": -1.69}, "in_equilibrium_with": ["solid SbO₂ from the Materials Project"]}}, "bader_charges": {"method": "Bader's partition of r²SCAN's density in our DFT code, on VASP's structures and spins, in units of e. They are usually much smaller than formal charges.", "by_the_cell's_charge": {"+1": {"guest": 3.1, "atom_that_it_replaces": 2.63, "nearest_neighbours": [{"element": "O", "count": 6, "mean_charge": -1.29, "in_the_perfect_crystal": -1.31}]}}}, "second_code": {"method": "Our DFT code repeated the stable states in r²SCAN as single points on VASP's structures and spins, with its own PAW files and its own energies of the elements. It then searched each for a lower electronic state, with the spin free and the atoms held. The structures, the band edges, any change in a larger supercell and any hydrogen-like estimate are taken from the first calculation, so those aren't checked.", "formation_energy_from_the_elements_in_mid_gap": {"dft_eV": -0.24, "difference_as_percent": 39.8}, "search_by_charge": {"+1": "It found no state more than 0.05 eV lower."}}}, "HSE06": {"method": {"name": "HSE06 supercell at one k-point, with the atoms relaxed from where r²SCAN left them after a search in PBEsol, and corrected for its size, with r²SCAN's changes of energy in a larger supercell of 144 atoms", "program": "Our DFT code, after the semilocal runs in VASP 6.6.1, with our own scripts for the search, the relaxations and the size correction", "known_error": "As it's run here, 19 levels of single donors were 0.10 eV from measured ones on average, or 32% of their mean depth. It gave no value for 1 more, which may be the harder ones. The tests of the method as it's run here weren't blind: the calculation, and our rules for which values count, were refined after results on those cases had been seen, though nothing was fitted to them. With an earlier build of VASP, no larger supercell and the atoms held, a blind test missed our pass mark on 20 donors, whose depths were 0.13 eV from measured ones on average (59% of the mean depth)."}, "values": {"host_band_gap_eV": 2.86, "stable_charges": [1, 0], "further_charges_may_be_stable": true, "transition_levels": [{"charges": "+1/0", "rests_on": "a hydrogen-like model with r²SCAN's band mass", "above_valence_band_eV": 2.84, "below_conduction_band_eV": 0.03, "kind": "shallow donor"}]}}, "DD-RSH-CAM": {"method": {"name": "DD-RSH-CAM supercell at one k-point, with the atoms relaxed from where r²SCAN left them after a search in PBEsol, and corrected for its size, with r²SCAN's changes of energy in a larger supercell of 144 atoms", "program": "Our DFT code, after the semilocal runs in VASP 6.6.1, with our own scripts for the search, the relaxations and the size correction", "known_error": "As it's run here, 20 levels of single donors were 0.15 eV from measured ones on average, or 50% of their mean depth, and mostly too deep. The tests of the method as it's run here weren't blind: the calculation, and our rules for which values count, were refined after results on those cases had been seen, though nothing was fitted to them. With an earlier build of VASP, no larger supercell and the atoms held, a blind test missed our pass mark on 17 donors, whose depths were 0.19 eV from measured ones on average (79% of the mean depth)."}, "values": {"host_band_gap_eV": 4.14, "stable_charges": [1, 0], "further_charges_may_be_stable": true, "transition_levels": [{"charges": "+1/0", "rests_on": "a hydrogen-like model with r²SCAN's band mass", "above_valence_band_eV": 4.12, "below_conduction_band_eV": 0.03, "kind": "shallow donor"}]}}}, "formation_energy_from_the_elements_in_mid_gap": {"about": "The guest comes from its element at 0 K, and any atom that it replaces returns to its own, so no compound limits their chemical potentials. The Fermi level is in the middle of HSE06's gap, and each method has its own lowest charge there. The elements have r²SCAN's structures and magnetic orders in each method, but for weak moments and moves worth under 0.05 eV, and any change that r²SCAN found in a larger supercell is added in each. Unless it's noted otherwise, the r²SCAN and rev-vdW-DF2 values are VASP's, shifted by our DFT code's difference from it on single points in r²SCAN. The HSE06 value comes from the same code and supercells as its levels, with no dispersion forces. The rev-vdW-DF2 value comes from single points in VASP on r²SCAN's structures and spins, at each charge within 0.5 eV of the lowest in r²SCAN. HSE06's and rev-vdW-DF2's formation energies haven't been checked against measurements.", "r²SCAN": {"program": "VASP, shifted towards our DFT code", "charge": 1, "energy_eV": -0.24}, "HSE06": {"program": "our DFT code", "charge": 1, "energy_eV": -0.26, "by_charge_with_fermi_level_at_valence_band_top_eV": {"+1": -1.69}}, "rev-vdW-DF2": {"program": "VASP, shifted towards our DFT code", "charge": 1, "energy_eV": -0.2}, "agreement": {"on_the_sign": "they agree", "spread_eV": 0.06, "spread_as_percent_of_the_mean_size": 26}}, "explaining_quantities": {"about": "These are for the first supercell, and the charges that came out stable, except those whose energy is only an estimate. Each functional relaxes from the last one's structure, and stops once it's predicted to gain under 8 meV more (16 in r²SCAN, after its first step), so distances may be a few hundredths of an Å off its own minimum, or still the last one's. One k-point can split bonds that should be equal, by as much as 6% for a soft centre in a narrow gap, and so a splitting of that size doesn't show a real distortion. A guest's move off its site may be false too. Orbitals are Kohn–Sham ones at the supercell's one k-point, which misses the band edges, and count from that functional's own valence-band top with no correction for the cell's charge, so they aren't transition levels. The nearest atoms needn't all be bonded.", "host_band_edges_on_r²SCAN's_structure_with_the_mean_potentials_aligned": {"r²SCAN": {"valence_band_top_eV": 0.0, "conduction_band_bottom_eV": 1.8}, "HSE06": {"valence_band_top_eV": -0.92, "conduction_band_bottom_eV": 1.93}}, "host_static_permittivity_in_r²SCAN_principal_values": [9.6, 12.0, 12.0], "r²SCAN": {"moments_and_shares": "within VASP's atomic spheres", "nearest_atoms_of_the_replaced_atom_Å": {"O": [2.06, 2.06, 2.07, 2.07, 2.07, 2.07]}, "by_charge": {"+1": {"no_atom_moved_in_this_functional": true, "nearest_atoms_Å": {"O": [2.0, 2.0, 2.0, 2.0, 2.01, 2.01]}, "guest_off_its_site_Å": 0.0, "largest_move_of_a_host_atom_Å": 0.06, "the_cell's_moment_μB": 0, "highest_filled_orbital": {"eV": -0.2, "percent_on_the_guest": 0}, "lowest_empty_orbital": {"eV": 2.58, "percent_on_the_guest": 6}}}}, "HSE06": {"moments_and_shares": "Hirshfeld's and Voronoi's, in our DFT code", "nearest_atoms_of_the_replaced_atom_Å": {"O": [2.06, 2.06, 2.06, 2.06, 2.06, 2.06]}, "by_charge": {"+1": {"nearest_atoms_Å": {"O": [1.99, 1.99, 1.99, 1.99, 2.0, 2.0]}, "guest_off_its_site_Å": 0.0, "largest_move_of_a_host_atom_Å": 0.07, "the_cell's_moment_μB": 0, "highest_filled_orbital": {"eV": -0.19, "percent_on_the_guest": 0}, "lowest_empty_orbital": {"eV": 3.71, "percent_on_the_guest": 4}}}}, "DD-RSH-CAM": {"moments_and_shares": "Hirshfeld's and Voronoi's, in our DFT code", "nearest_atoms_of_the_replaced_atom_Å": {"O": [2.06, 2.06, 2.06, 2.06, 2.07, 2.07]}, "by_charge": {"+1": {"nearest_atoms_Å": {"O": [1.99, 1.99, 1.99, 1.99, 1.99, 1.99]}, "guest_off_its_site_Å": 0.0, "largest_move_of_a_host_atom_Å": 0.08, "the_cell's_moment_μB": 0, "highest_filled_orbital": {"eV": -0.18, "percent_on_the_guest": 0}, "lowest_empty_orbital": {"eV": 5.07, "percent_on_the_guest": 3}}}}}, "structure": {"host": {"relaxed_in": "r²SCAN", "relaxed_by": "our DFT code", "cell": {"a": 4.759, "c": 3.201}, "sites": [["Sn", "2a", 0, 0, 0], ["O", "4f", 0.3059, 0.3059, 0]], "starting_structure": "a measured one from the Crystallography Open Database"}, "defect_in_r²SCAN": {"supercell_vectors_Å": [[9.519, 0.0, 0.0], [0.0, 9.519, 0.0], [0.0, 0.0, 9.603]], "the_16_nearest_atoms_from_the_guest_by_charge_Å": {"+1": [["O", 1.41, 1.42, 0.0], ["O", -1.41, -1.42, 0.0], ["O", 0.91, -0.91, -1.54], ["O", -0.91, 0.9, -1.54], ["O", 0.91, -0.9, 1.54], ["O", -0.91, 0.9, 1.54], ["Sn", 0.0, 0.0, -3.21], ["Sn", 0.0, 0.0, 3.21], ["O", -1.45, 3.3, 0.0], ["O", 1.45, -3.3, 0.0], ["O", -3.3, 1.46, 0.0], ["O", 3.3, -1.46, 0.0], ["Sn", 2.38, 2.38, -1.61], ["Sn", -2.38, -2.38, -1.61], ["Sn", 2.38, 2.38, 1.61], ["Sn", -2.38, -2.38, 1.61]]}}}, "notes": {"on all the methods": ["Charges from +1 to −1 were calculated, in a supercell of 72 atoms whose images lie 9.5 Å apart. There, at one mean-value k-point, away from Γ, VASP relaxed 14 defect structures with PBEsol, and then, with r²SCAN, the best at each charge that the defect held. A relaxation stops, often at its first step in the second functional, once it is predicted to gain under 4 meV more in the first or 8 meV in the second (16 after its first step), and that gain is counted. One that runs out of steps may have up to 50 meV left. The size correction (after Kumagai and Oba) uses a static permittivity of 9.6 to 12.0 by axis. Of the structures in PBEsol, 4 began from random distortions, at a charge of +1. Where PBEsol left other forms near the best there, the lowest few were relaxed in r²SCAN too. That stage found no clearly lower state that is counted.", "At a charge of −1 the extra electrons spread widely from each of the search's usual starting structures that settled in PBEsol, whose conduction band lies too low. So four distorted starting structures were relaxed again at a k-point where that band lies 1.65 eV higher. None gave a settled structure with those electrons localised in the gap. A DX centre isn't ruled out.", "Only the nearest neighbours are listed, so longer bonds may be left out.", "Every value leaves out spin–orbit coupling, which in r²SCAN hardly changes the host's gap.", "The host was relaxed with its symmetry kept. On a coarser k-mesh that both codes took, VASP's gap with the supercell's PAW files differs from our DFT code's in HSE06 by −0.016 eV (−0.5%), and in DD-RSH-CAM by −0.038 eV (−0.9%).", "DD-RSH-CAM's share of exact exchange comes from the electronic permittivity in r²SCAN, and wasn't made self-consistent. Fitted to the screening in the random-phase approximation on r²SCAN's bands, its inverse range is 1.46 Å⁻¹.", "The search can still miss a lower structure. In 91 settled defects of a random sample, twelve further random starting structures at each charge that they held lowered the least energy at some Fermi level by over 0.1 eV in 11, in r²SCAN's first supercell. The median of those falls was 0.4 eV (17% of the gap), and the largest 1.9 eV. Counting unstable charges too, 27 of 424 states fell by over 0.1 eV. This record's values include no such further random structures.", "To scale any error here, 0.1 eV is 3.5% of this crystal's gap in HSE06. The tests and other runs of ours that the methods' notes cite mostly used earlier builds of the programs."], "on r²SCAN": ["Aligned by the mean electrostatic potential, HSE06's valence-band top lies 0.92 eV below r²SCAN's, and its conduction-band bottom 0.13 eV above r²SCAN's, whose gap is 1.80 eV with the supercell's settings. Unless it is said below, a deep level stays put while those edges move, so its depth changes by that edge's shift.", "With r²SCAN, VASP also relaxed the states that are stable or nearly so in a larger supercell, of 144 atoms whose images lie 13.5 Å apart, and corrected them likewise. That changed their energies by +0.03 eV at +1. The results include those changes, while the structures are the first cell's. Any other charge takes the change of the nearest one that was repeated. Counting from the valence-band top, the first cell alone gave (+1/0) shallow, about 0.025 eV from the conduction-band bottom by a hydrogen-like model.", "The level (+1/0) is shallow: no deeper state of its electron was found by a search that began in PBEsol, and a hydrogen-like model with a calculated band mass of 0.22 free-electron masses binds it by roughly 0.025 eV.", "At a charge of +1, it has 6 O at 2.01 Å, where Sn had 6 O at 2.06 Å.", "O₂ is taken as no richer than at 1000 K and 1 bar, and all else is at 0 K. With the Fermi level less than 2.78 eV above the valence-band top its energy is below zero, so it would form until it had pushed the Fermi level back.", "HSE06 often makes so wide a gap too narrow, by a few tenths of an eV or, in the widest, by over 2 eV, so levels may lie further from one edge or both than is given, and one just inside the true gap may be missed. The edges' error also passes into the formation energies of charged states, and of those with a shallow or localised carrier.", "The chemical potentials rest on energies at 0 K in r²SCAN, by our DFT code, of the elements, the host and any competing phases, each relaxed within its symmetry and searched for lower magnetic states in small cells. Those phases were picked from lists of known and predicted crystals by earlier calculations and learned potentials' estimates, so one may have been missed. Unmeasured cells that seem to be only the host with a little of the guest weren't counted.", "The formation energy depends only on the difference between the two chemical potentials, and other pairs may give the same."], "on HSE06": ["Our DFT code then relaxed the perfect cell and two of the defect's structures in HSE06, on the same lattice. The perfect cell's atoms hardly moved. The valence-band top and the gap of 2.86 eV are HSE06's by our DFT code for the crystal's own cell, whose atoms were relaxed likewise, but on a k-mesh and with its symmetry kept. That widened the gap by 0.01 eV.", "At each structure's end our DFT code searched for a lower electronic state, with the net spin free. The atoms were held in that search, so it can miss a state that is lower only once they have moved. For the states that count it found none more than 0.03 eV lower.", "With r²SCAN, VASP also relaxed the states that are stable or nearly so in a larger supercell, of 144 atoms whose images lie 13.5 Å apart, and corrected them likewise. That changed their energies by +0.03 eV at +1. HSE06 wasn't run in that cell, and its energies at those charges are given the same changes. Any other charge takes the change of the nearest one that was repeated.", "As the Fermi level rises through the gap, the defect's charge goes from +1 to 0. (+1/0) is shallow: no deeper state of its electron was found, and a hydrogen-like model with a calculated band mass of 0.22 free-electron masses binds it by roughly 0.025 eV. No negative state was found to be stable in the gap.", "Counting from the valence-band top, the study from r²SCAN's energies, in HSE06's gap of 2.85 eV on r²SCAN's structure, has (+1/0) shallow, about 0.025 eV from the conduction-band bottom by a hydrogen-like model.", "At a charge of +1, it has 6 O at 2.00 Å, where Sn had 6 O at 2.06 Å.", "In HSE06 some of the charge is in a band at a charge of 0, so that state is left out.", "The defect's own relaxation in HSE06 gained 0.01 eV at +1.", "These further numbers aren't settled. A state at a charge of 0 isn't counted, since some of the charge is in a band. If it is counted, then by HSE06's own states, at +1 and 0, (+1/0) lies 0.58 eV inside the conduction band. The energy of so spread an electron depends on the cell. At its one k-point, the perfect crystal's lowest empty level lies 1.00 eV above the conduction-band bottom, and the electron gains up to 0.15 eV by exchange with itself.", "A shallow level's depth isn't the hybrid's own, since the model takes the mass and permittivity that the study in r²SCAN used. HSE06 often makes so wide a gap too narrow, by a few tenths of an eV or, in the widest, by over 2 eV, so levels may lie further from one edge or both than is given, and one just inside the true gap may be missed."], "on DD-RSH-CAM": ["Our DFT code then relaxed the perfect cell and two of the defect's structures in DD-RSH-CAM, on the same lattice. The perfect cell's atoms moved by up to 0.01 Å, which gained 0.02 eV, and the defect's structures were given the same moves beforehand. The valence-band top and the gap of 4.14 eV are DD-RSH-CAM's by our DFT code for the crystal's own cell, whose atoms were relaxed likewise, but on a k-mesh and with its symmetry kept. That widened the gap by 0.02 eV. DD-RSH-CAM's share of exact exchange falls from 100% at short range to 24% at long range, which is the inverse of the crystal's electronic permittivity, and is half way between at 0.3 Å.", "At each structure's end our DFT code searched for a lower electronic state, with the net spin free. The atoms were held in that search, so it can miss a state that is lower only once they have moved. For the states that count it found none more than 0.03 eV lower.", "With r²SCAN, VASP also relaxed the states that are stable or nearly so in a larger supercell, of 144 atoms whose images lie 13.5 Å apart, and corrected them likewise. That changed their energies by +0.03 eV at +1. DD-RSH-CAM wasn't run in that cell, and its energies at those charges are given the same changes. Any other charge takes the change of the nearest one that was repeated.", "As the Fermi level rises through the gap, the defect's charge goes from +1 to 0. (+1/0) is shallow: no deeper state of its electron was found, and a hydrogen-like model with a calculated band mass of 0.22 free-electron masses binds it by roughly 0.025 eV. No negative state was found to be stable in the gap.", "Counting from the valence-band top, the study from r²SCAN's energies, in HSE06's gap of 2.9 eV, has (+1/0) shallow, about 0.025 eV from the conduction-band bottom by a hydrogen-like model.", "At a charge of +1, it has 6 O at 1.99 Å, where Sn had 6 O at 2.06 Å.", "In DD-RSH-CAM some of the charge is in a band at a charge of 0, so that state is left out.", "The defect's own relaxation in DD-RSH-CAM gained 0.02 eV at +1.", "These further numbers aren't settled. A state at a charge of 0 isn't counted, since some of the charge is in a band. If it is counted, then by DD-RSH-CAM's own states, at +1 and 0, (+1/0) lies 0.34 eV inside the conduction band. The energy of so spread an electron depends on the cell. At its one k-point, the perfect crystal's lowest empty level lies 1.07 eV above the conduction-band bottom, and the electron gains up to 0.45 eV by exchange with itself.", "A shallow level's depth isn't the hybrid's own, since the model takes the mass and permittivity that the study in r²SCAN used. In our tests on oxides of Zn, Cd or main-group metals, DD-RSH-CAM's gap was usually wider than the measured one, in nine of them by 0.7 eV on average. So this gap may be too wide, and levels may lie nearer one edge or both than is given."]}, "run_times": ["HSE06 single point, with a search for lower states, in our DFT code (72 atoms): 282 s on 8 vCPUs (AMD EPYC).", "HSE06 relaxation, with a search for lower states, in our DFT code (72 atoms): 135 s on 8 vCPUs (AMD EPYC).", "HSE06 band edges of the host in our DFT code (6 atoms): 7 s on 16 vCPUs (AMD EPYC).", "HSE06 relaxation of the host's own cell in our DFT code (6 atoms): 16 s on 8 vCPUs (AMD EPYC).", "HSE06 band edges of the host in our DFT code (6 atoms): 15 s on 8 vCPUs (AMD EPYC).", "HSE06 relaxation, with a search for lower states, in our DFT code (72 atoms): 14 s on one H200.", "HSE06 relaxation, with a search for lower states, in our DFT code (72 atoms): 19 s on one H100.", "DD-RSH-CAM single point, with a search for lower states, in our DFT code (72 atoms): 334 s on 8 vCPUs (AMD EPYC).", "DD-RSH-CAM relaxation, with a search for lower states, in our DFT code (72 atoms): 217 s on 8 vCPUs (AMD EPYC).", "DD-RSH-CAM band edges of the host in our DFT code (6 atoms): 11 s on 16 vCPUs (AMD EPYC).", "DD-RSH-CAM relaxation of the host's own cell in our DFT code (6 atoms): 16 s on 8 vCPUs (AMD EPYC).", "DD-RSH-CAM band edges of the host in our DFT code (6 atoms): 15 s on 8 vCPUs (AMD EPYC).", "DD-RSH-CAM relaxation, with a search for lower states, in our DFT code (72 atoms): 24 s on one H100.", "DD-RSH-CAM relaxation, with a search for lower states, in our DFT code (72 atoms): 32 s on one H200.", "HSE06 single point of a reference in our DFT code, 2 runs (2 atoms): 22 to 36 s each on 8 vCPUs (AMD EPYC).", "r²SCAN single point, with a search for lower states, in our DFT code, 2 runs (72 atoms): 32 to 33 s each on 8 vCPUs (AMD EPYC).", "r²SCAN single point of a reference in our DFT code, 2 runs (2 atoms): 3 to 5 s each on 8 vCPUs (AMD EPYC)."]}